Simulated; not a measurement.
{"formula": "CaAgGe", "space_group": "Imm2", "property": "relaxed structure and formation energy", "method": {"name": "r²SCAN", "program": "dft", "known_error": "On alloys and other crystals with few anions or none in our tests, it missed measured formation enthalpies by 0.05 eV per atom and volumes by 1.5% on average. Its competing phases and elements may have used any of our builds. Put on one zero, their energies agreed within 0.13 meV per atom in nine of ten, but about one magnetic run in fifty ended in another state."}, "notes": ["A learned potential took the relaxation's first steps, and DFT finished it. No distortion of lower symmetry was looked for, except any that an order of spins or orbitals brings, so the crystal may be unstable against one.", "The hull is built from a list of measured and predicted phases of these elements, in the same method. Most of those were relaxed by a learned potential and then loosely by DFT, which in a few left the potential's cell as it was.", "In our tests the cohesive energies of 22 transition metals missed by 0.4 eV per atom on average, and a compound carries its elements' errors in proportion.", "The states at the Fermi level are averaged over about 0.1 eV.", "A label such as Ca1 counts that element's sites, in the structure's order.", "The formation energy is relative to fcc Ca, fcc Ag and diamond Ge."], "structure": {"cell": {"a": 4.606, "b": 7.011, "c": 7.926}, "sites": [["Ca", "2a", 0, 0, 0], ["Ca", "2b", 0, 0.5, 0.0602], ["Ag", "4d", 0, 0.2212, 0.3661], ["Ge", "4d", 0, 0.3065, 0.6979]], "relaxed_in": "r²SCAN", "before_relaxation": {"source": "a calculated one from the Open Quantum Materials Database", "space_group": "Imm2", "cell": {"a": 4.64, "b": 7.071, "c": 7.984}, "sites": [["Ca", "2a", 0, 0, 0], ["Ca", "2b", 0, 0.5, 0.0607], ["Ag", "4d", 0, 0.2211, 0.3662], ["Ge", "4d", 0, 0.3055, 0.6981]]}}, "values": {"formation_energy_eV_per_atom": -0.523, "energy_above_hull_meV_per_atom": 8, "cohesive_energy_eV_per_atom": 3.47, "band_gap_eV": 0.0, "states_at_fermi_level_per_eV_per_atom": 0.3, "unenhanced_sommerfeld_coefficient_mJ_per_K2_per_mol_of_atoms": 0.7, "density_g_per_cm3": 5.72, "volume_Å3_per_atom": 21.33, "magnetic_order": "none", "dimensions_of_bonding": 3, "is_polar": true, "nearest_neighbours_Å": {"Ag–Ge": 2.67, "Ca–Ge": 3.1, "Ca–Ag": 3.11}, "neighbours": {"Ca1": "6 Ge (4 at 3.10 and 2 at 3.22 Å), 6 Ag (4 at 3.20 and 2 at 3.29 Å) and 2 Ca at 3.54 Å", "Ca2": "6 Ag (2 at 3.11 and 4 at 3.17 Å), 6 Ge (2 at 3.18 and 4 at 3.33 Å) and 2 Ca at 3.54 Å", "Ag": "3 Ge (2 at 2.67 and 1 at 2.70 Å), 1 Ag at 3.10 Å and 6 Ca at 3.11 to 3.29 Å", "Ge": "3 Ag (2 at 2.67 and 1 at 2.70 Å), 1 Ge at 2.71 Å and 6 Ca at 3.10 to 3.33 Å"}, "lowest_mixture_of_other_formulas": [{"formula": "Ca2AgGe2", "space_group": "C2/m", "share_of_atoms": 0.833, "formation_energy_eV_per_atom": -0.612, "structure_is_from": "Alexandria"}, {"formula": "Ag", "share_of_atoms": 0.167}], "energy_above_that_mixture_meV_per_atom": -13}, "notes_on_the_results": {"notes": ["The crystal lies 8 meV per atom above another structure of this formula, one from the Materials Project in space group Pnma. That structure has a formation energy of −0.531 eV per atom and 21.4 Å³ per atom, and is listed with 36 atoms in its primitive cell. On its own mesh of k-points, that structure's gap is zero in r²SCAN. The Materials Project or the COD lists a sample in that space group.", "The relaxed crystal is itself among the listed phases, one from Alexandria.", "No lower state came from starting with parallel spins.", "Its electrons could fill whole bands, but these overlap the next by at least 1.51 eV."]}, "run_times": {"relaxation_and_ground_state": ["The learned potential PET-MAD, first guess at the structure, which DFT may not use (6 atoms): 11 s on 4 vCPUs (Intel Xeon).", "r²SCAN single point, 5 runs (6 atoms): from 12 s (288 k-points, light settings) to 29 s (720 k-points) on 4 vCPUs (Intel Xeon), summing to 1.8 min.", "r²SCAN relaxation (6 atoms, 288 k-points, 5 steps): 28 s on 4 vCPUs (Intel Xeon).", "r²SCAN single point with band energies (6 atoms, 360 k-points, bands at 348 k-points): 21 s on 16 vCPUs (Intel Xeon).", "Together these used 15 vCPU-minutes."]}}